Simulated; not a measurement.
{"formula": "BaPt3GeSi", "space_group": "Cmcm", "property": "optical response and colour of a metal", "method": {"name": "r²SCAN", "program": "dft", "known_error": "In our tests on 21 metals, its reflectance near 633 nm missed the measured one by 4 percentage points in the median, but by 19 to 28 in copper, TiN and AuAl₂, and in an earlier test by 38 in VN."}, "notes": ["The spectrum is that of independent particles, without local fields or spin–orbit coupling. The free electrons' damping isn't calculated, but taken as 0.1 eV. The transitions between bands are smeared by 0.1 eV, and their lifetimes, which would smooth peaks and dips, are left out.", "A reflectance is a flat surface's at normal incidence, and the colour is that of its mirror reflection in daylight. They and ε are means over polarisations. The film is free-standing and has that mean ε, and the sunlight is AM1.5G. The sphere is far smaller than the wavelength, and a value for a range is a mean over photon energy. The dip is the lowest clear local minimum from 390 to 750 nm, and its place is only rough.", "The lowest plasmon is taken as the first energy at which ε₁ rises through zero with an ε₂ under 2, or under 5 if that zero is sharp. The strongest peak of energy loss can lie far higher. Over 8 eV ε₁ often grazes zero, so the plasmon can be many eV wide, and another zero could have counted. Its energy hasn't been tested against measurement."], "values": {"unscreened_plasma_energy_of_free_electrons_eV": 3.9, "least_unscreened_plasma_energy_over_polarisations_eV": 2.81, "polarisation_of_plasmon_and_onset": "along a", "lowest_plasmon_eV": 11.78, "interband_onset_eV": null, "reflectance_percent": {"450 nm": 46, "550 nm": 40, "633 nm": 44, "650 nm": 45}, "permittivity_at_633_nm": {"ε1": 3.6, "ε2": 11}, "dip_in_reflectance": {"wavelength_nm": 520, "reflectance_percent": 38}, "interband_ε2": {"0.5 eV": 28, "0.75 eV": 21, "1 eV": 18, "1.25 eV": 16, "1.5 eV": 11, "2 eV": 11, "3 eV": 14, "5 eV": 6.2}, "colour_CIELAB": {"L*": 70, "a*": 6, "b*": -4, "C*": 8}, "sunlight_absorbed_by_an_opaque_piece_percent": 51, "daylight_through_a_10_nm_film_percent": 38, "width_of_hyperbolic_range_eV": 0.0, "absorption_of_a_small_sphere_in_water_um2_per_um3": {"400 to 700 nm": 16, "700 to 1350 nm": 8.9}, "mean_interband_ε2_from_800_to_2500_nm": 18}, "structure": {"cell": {"a": 6.679, "b": 13.245, "c": 6.041}, "sites": [["Ba", "4c", 0, 0.2455, 0.25], ["Pt", "4c", 0, 0.7409, 0.25], ["Pt", "8e", 0.2194, 0, 0], ["Ge", "4c", 0, 0.5569, 0.25], ["Si", "4c", 0, 0.9155, 0.25]], "relaxed_in": "r²SCAN", "starting_structure": "a calculated one from the Alexandria database"}, "ground_state": {"method": "r²SCAN", "program": "dft", "energy_above_hull_meV_per_atom": 78, "magnetic_order": "none"}, "notes_on_the_results": {"notes": ["The free electrons' plasma energy is 3.90 eV (4.4 along a, 2.8 along b and 4.3 along c). The plasmon is given for light polarised along a, where the crystal conducts best. That polarisation's ε₁ first rises through zero at 1.27 eV, but with an ε₂ of 9.8 that is too damped to count as a plasmon. The lowest zero that is sharp, or has little loss, is the plasmon at 11.78 eV.", "Up to 8 eV, the mean ε₂ of the transitions between bands has a local peak of 16 at 2.8 eV. For light polarised along a, the ε₂ of the transitions between bands is already over 1 at 0.3 eV, the lowest energy that is looked at, so no onset is given. A clear window, in which it stays under 1 just above the plasmon, is looked for only where the plasmon lies under 5 eV.", "At 633 nm, by axis, ε is 5.5 + 13i along a, −4.5 + 10i along b and 9.9 + 11i along c. Depending on the polarisation, it reflects 41% along a, 54% along b and 38% along c, a contrast of 16 points.", "Between 0.5 and 5 eV, a small sphere of it in water absorbs with its most prominent peak at 2.28 eV, where its cross-section for each volume is 17 μm² per μm³ and ε is −0.66 + 7.2i for the polarisation that absorbs most. By 5 eV that cross-section has risen further, to 61. The sphere's plasmon needs ε₁ near −3.5 and a small ε₂.", "From 5.03 eV to 8 eV, the highest that is looked at, ε₁ is negative for one polarisation and positive for another, and that is the widest of several such stretches. But to count as hyperbolic it has to be larger in size than ε₂ in both, and no such range is 0.05 eV wide. Within that stretch it comes nearest at 7.80 eV, where ε is −0.18 + 4.5i along a, 0.50 + 4.6i along b and −0.72 + 4.4i along c."]}, "run_times": {"this_property": ["r²SCAN single point with independent-particle optics (12 atoms, 240 k-points, 120-point k-mesh for the optics, 200 bands, k·p interpolation between the k-points): 3.9 min on 4 vCPUs (Intel Xeon)."]}}